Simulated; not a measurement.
{"formula": "MnCoRhSi", "space_group": "F-43m", "property": "relaxed structure and formation energy", "method": {"name": "r²SCAN", "program": "dft", "known_error": "On magnetic metals in our tests, it missed measured formation enthalpies by 0.08 eV per atom and volumes by 2% on average. Its competing phases and elements may have used any of our builds. Put on one zero, their energies agreed within 0.13 meV per atom in nine of ten, but about one magnetic run in fifty ended in another state."}, "notes": ["A learned potential took the relaxation's first steps, and DFT finished it. No distortion of lower symmetry was looked for, except any that an order of spins or orbitals brings, so the crystal may be unstable against one.", "The hull is built from a list of measured and predicted phases of these elements, in the same method. Most of those were relaxed by a learned potential and then loosely by DFT, which in a few left the potential's cell as it was.", "In our tests the cohesive energies of 22 transition metals missed by 0.4 eV per atom on average, and a compound carries its elements' errors in proportion.", "The states at the Fermi level are averaged over about 0.1 eV.", "Our list of phases has no other structure of this formula, so none was compared.", "r²SCAN puts the magnetic metals Cr, Fe and Co too low in energy beside many of their compounds, so one that has been made can seem unstable, most of all where that element is among its competing phases. In our tests, the formation energies of CoSb, Co₂P, Zr₂Co, HfCo₂, FeGe, FeSi and Cr₃Si lay about 0.1 to 0.2 eV per atom above measured ones, but those of Pt's alloys with Cr or Fe (CrPt₃, FePt, FePt₃ and Fe₃Pt) lay about as far below.", "r²SCAN can give a metal moments that are too large, or that the real one lacks, and can choose the wrong order."], "structure": {"cell": {"a": 5.796}, "sites": [["Mn", "4a", 0, 0, 0], ["Co", "4c", 0.25, 0.25, 0.25], ["Rh", "4d", 0.75, 0.75, 0.75], ["Si", "4b", 0.5, 0.5, 0.5]], "relaxed_in": "r²SCAN", "before_relaxation": {"source": "a calculated one from the Open Quantum Materials Database", "space_group": "F-43m", "cell": {"a": 5.823}, "sites": [["Mn", "4a", 0, 0, 0], ["Co", "4c", 0.25, 0.25, 0.25], ["Rh", "4d", 0.75, 0.75, 0.75], ["Si", "4b", 0.5, 0.5, 0.5]]}}, "values": {"formation_energy_eV_per_atom": -0.596, "energy_above_hull_meV_per_atom": 21, "cohesive_energy_eV_per_atom": 5.11, "band_gap_eV": 0.0, "states_at_fermi_level_per_eV_per_atom": 0.23, "unenhanced_sommerfeld_coefficient_mJ_per_K2_per_mol_of_atoms": 0.54, "density_g_per_cm3": 8.35, "volume_Å3_per_atom": 12.17, "magnetic_order": "ferromagnetic", "kind_of_order_is_decided_in_this_method": true, "net_moment_μB_per_formula_unit": 5.0, "dimensions_of_bonding": 3, "is_polar": false, "nearest_neighbours_Å": {"Co–Si": 2.51, "Mn–Co": 2.51, "Mn–Rh": 2.51}, "neighbours": {"Mn": "4 Co at 2.51 Å, 4 Rh at 2.51 Å and 6 Si at 2.90 Å", "Co": "4 Mn at 2.51 Å, 4 Si at 2.51 Å and 6 Rh at 2.90 Å", "Rh": "4 Mn at 2.51 Å, 4 Si at 2.51 Å and 6 Co at 2.90 Å", "Si": "4 Co at 2.51 Å, 4 Rh at 2.51 Å and 6 Mn at 2.90 Å"}, "lowest_mixture_of_other_formulas": [{"formula": "Co2MnSi", "space_group": "Fm-3m", "share_of_atoms": 0.5, "formation_energy_eV_per_atom": -0.49, "structure_is_from": "the Materials Project"}, {"formula": "Rh2MnSi", "space_group": "Fm-3m", "share_of_atoms": 0.5, "formation_energy_eV_per_atom": -0.743, "structure_is_from": "the Materials Project"}], "energy_above_that_mixture_meV_per_atom": 21}, "notes_on_the_results": {"notes": ["The formation energy is relative to antiferromagnetic δ-Mn (lower in r²SCAN than its usual form), ferromagnetic fcc Co (lower in r²SCAN than its usual form), fcc Rh and diamond Si."]}, "run_times": {"relaxation_and_ground_state": ["The learned potential PET-OMat, first guess at the structure, which DFT may not use (4 atoms): 8 s on 4 vCPUs (AMD EPYC).", "r²SCAN single point, 11 runs (spin-polarised): from 6 s (4 atoms, 6×6×6 k-mesh) to 42 s (16 atoms, 6×6×6 k-mesh, light settings) on 4 vCPUs (AMD EPYC), summing to 3.0 min.", "r²SCAN single point, 2 runs (spin-polarised): 11 s (8 atoms, 864 k-points) and 16 s (16 atoms, 216 k-points, light settings) on 16 vCPUs (AMD EPYC).", "r²SCAN relaxation (4 atoms, 9×9×9 k-mesh, spin-polarised, 4 steps): 9 s on 4 vCPUs (AMD EPYC).", "r²SCAN relaxation, 3 runs (spin-polarised): from 11 s (4 atoms, 16×16×16 k-mesh, 4 steps) to 17 s (8 atoms, 500 k-points, 6 steps) on 16 vCPUs (AMD EPYC), summing to 41 s.", "r²SCAN single point with band energies, 2 runs (4 atoms, 16×16×16 k-mesh, spin-polarised): 21 s (bands at 145 k-points) and 22 s (bands at 8 k-points) on 4 vCPUs (AMD EPYC).", "Together these used 34 vCPU-minutes."]}}